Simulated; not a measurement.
{"formula": "HfNH", "space_group": "F-43m", "property": "Bader charges", "method": {"name": "r²SCAN, with Bader's analysis of the density", "program": "our DFT code", "known_error": "In our tests on over 100 crystals, our DFT code's and VASP's mean charges of an element differed by 0.01 e in the median, and by about 0.3 e at most, in perchlorates, where our DFT code's match a calculation with all the electrons."}, "notes": ["A Bader charge is not an oxidation state: in a salt it's usually smaller, and in an alloy it also counts how the atoms share the space.", "Our own script averages the atoms' charges, and gives any maximum of the density on a bond between two like atoms of a non-metal or metalloid to those atoms.", "The values leave out spin–orbit coupling.", "The remaining notes are on the crystal's structure and ground state.", "The gap in r²SCAN is typically 20 to 30% too narrow, by our tests."], "values": {"mean_charges_e": {"Hf": 2.42, "N": -1.77, "H": -0.65}, "mean_basin_volumes_Å3": {"Hf": 10.7, "N": 13.6, "H": 6.1}}, "structure": {"cell": {"a": 4.956}, "sites": [["Hf", "4a", 0, 0, 0], ["N", "4c", 0.25, 0.25, 0.25], ["H", "4d", 0.75, 0.75, 0.75]], "relaxed_in": "r²SCAN", "starting_structure": "a calculated one from the Open Quantum Materials Database"}, "ground_state": {"method": "r²SCAN", "program": "our DFT code", "energy_above_hull_meV_per_atom": 0, "magnetic_order": "none"}, "run_times": {"this_property": ["Our DFT code, r²SCAN single point with Bader charges (3 atoms, 11×11×11 k-mesh): 6 s on 4 vCPUs (Intel Xeon)."]}}